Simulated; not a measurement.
{"property": "adsorption energy", "adsorbate": "SiH2Cl2", "adsorbate_name": "dichlorosilane", "adsorbate_formula": "H2Cl2Si", "surface": "a free monolayer of MoSe₂", "series": ["Adsorption of the chlorosilanes on a free monolayer of MoSe₂, changing the number of Cl", "Adsorption of SiH2Cl2 on layered materials, changing the material"], "definition": "The energy of the slab with one adsorbate, less those of the relaxed clean slab and the free adsorbate, so that a negative one means binding. It has no zero-point, thermal or spin–orbit term.", "method": "Plane-wave PAW DFT, with a dipole correction and Gaussian smearing of 0.01 eV, extrapolated to none. r²SCAN+rVV10 relaxed the slabs at a cutoff of 570 eV with a shifted 2×2 mesh. rev-vdW-DF2, RPBE-D3, HSE06-D3 and ωB97M-V are self-consistent single points on those structures, at 510 eV (570 for ωB97M-V). D3 is the dftd3 library's, with zero damping for RPBE and Becke–Johnson damping for HSE06. The free adsorbate is in a box, at Γ. The DFT code's cutoffs are the middle of a smooth edge, and its single points have its search for lower electronic states. The slab's runs have no spin, and that with the adsorbate was tested for a magnetic state.", "slab": "The sheet has the bulk crystal's lattice, and one atom is held so that it can't drift. Its cell has 32 Se and 16 Mo, and one adsorbate on one side, which is 0.66 per nm².", "search": "The learned potential PET-MAD with D3 proposed poses from 80 starts and 48 further moves. DFT took a few steps in 10 trials, and went on to relax 4. The search was for the whole molecule, and didn't look for its reactions, whose products may lie much lower. Starts were put in contact, so a barrier may lie between the gas and a structure here.", "known_errors": "Against 9 measured energies of hydrocarbons, N₂ and CO on graphite or graphene, r²SCAN+rVV10 passed our check. It missed them by 0.01 eV on average (3% of their mean), and changes between like cases by 0.02 eV (7%). The other methods' errors in the energies were 6% in rev-vdW-DF2 and 6% in RPBE-D3. None of those adsorbates had Cl or Si, so this case counts as unchecked. In 76 adsorptions of molecules on silicon and, less often, its oxide and nitride, mostly weak ones, the mean differences from our values corrected to CCSD(T) were 8% (0.05 eV) for r²SCAN+rVV10, 10% for rev-vdW-DF2, 12% for ωB97M-V, 15% for RPBE-D3 and 17% for HSE06-D3. In 70 random cases, two searches that were at least as thorough as this one differed by over 0.05 eV in five (by up to 1.2 eV, or about 50%), and in a sixth only one of them found a minimum with the molecule whole. So a lower structure is missed in a few per cent or more. In 25 cases, 1.3 to 2 times the area moved the energy by 0.02 eV on average (1%), and 0.19 at most. In 27 cases on nine crystalline faces, a slab half as thick again moved it by 0.01 eV on average (1%) and 0.08 at most, but on rutile TiO₂(110) the thickness moved it by up to 0.3 eV (12%).", "adsorption_energy_eV": {"r²SCAN+rVV10": -0.32, "rev-vdW-DF2": -0.31, "RPBE-D3": -0.38, "HSE06-D3": -0.54, "ωB97M-V": -0.4}, "agreement": "The 5 functionals agree on the sign. They span 0.23 eV, or 72% of r²SCAN+rVV10's value.", "in_r²SCAN+rVV10": {"geometry": {"about": "A bond here is a distance within 0.4 Å of the sum of two covalent radii, or 0.3 Å with H.", "binding": "No atom of it is within bonding distance of the surface, and it has no ordinary hydrogen bond.", "pair_that_comes_nearest_to_a_bond_ang": {"adsorbate Si to surface Se": 3.73}, "height_of_its_lowest_Cl_over_the_outermost_Se_ang": 3.36, "its_most_changed_bonds_free_and_adsorbed_ang": {"Si–Cl": [[2.04, 2.043], [2.04, 2.043]], "Si–H": [[1.473, 1.474], [1.473, 1.473]]}, "largest_move_in_the_slab_but_for_H_ang": {"Se": 0.01}, "shortest_distance_to_its_periodic_images_ang": 9.87}, "parts_of_the_energy_eV": {"straining_the_slab": 0.0, "straining_the_adsorbate": 0.0, "joining_the_two_in_those_shapes": -0.32}, "rVV10's_term_within_the_whole_eV": -0.24, "bader_charges_e": {"net_on_the_adsorbate's_atoms": -0.01}, "dipole_of_the_free_adsorbate_debye": 1.12, "shift_of_the_vacuum_level_on_adsorption_eV": -0.1, "vibrations": {"about": "Harmonic and unscaled. The slab is fixed. Modes against the surface are rough, and those under 100 cm⁻¹ aren't listed.", "free_per_cm": [2277, 2264, 956, 874, 713, 596, 584, 522, 186], "adsorbed_per_cm": [2274, 2255, 951, 862, 706, 593, 574, 518, 187], "change_of_zero_point_energy_on_adsorption_eV": 0.01}, "structure": {"about": "In Å, from the slab's nearest atom, with z along the outward normal.", "cell_ang": [[13.222, 0.0, 0.0], [-6.611, 11.45, 0.0], [0.0, 0.0, 24.0]], "adsorbate": ["Si -0.50 0.27 3.68", "H -1.49 0.82 2.74", "H -0.88 0.49 5.09", "Cl 1.30 1.19 3.37", "Cl -0.33 -1.74 3.37"], "nearest_atoms_of_the_slab": ["Se 0.00 0.00 0.00", "Se -3.31 0.00 0.01", "Se -1.65 2.86 0.01", "Se 1.65 2.87 0.00", "Se -1.66 -2.87 0.01", "Se 1.65 -2.86 0.01", "Se 3.30 0.00 0.01", "Mo -1.65 0.96 -1.65", "Se -4.96 2.86 0.01", "Mo 0.00 -1.91 -1.65"]}}, "orbital_levels_from_the_vacuum_eV": {"about": "A thin slab's edges differ from a thick crystal's, and may be those of either face. An empty level within 1.2 eV of the vacuum is left out.", "r²SCAN+rVV10": {"clean_slab_over_the_whole_zone": {"highest_filled": -5.58, "lowest_empty": -4.02}, "free_adsorbate": {"highest_filled": -8.08}, "with_the_adsorbate_on_the_mesh": {"highest_filled": -5.53, "lowest_empty": -3.87, "shares_of_those_on_the_adsorbate": [0.0, 0.0]}}, "HSE06": {"clean_slab_over_the_whole_zone": {"highest_filled": -5.73, "lowest_empty": -3.82}, "free_adsorbate": {"highest_filled": -8.72}, "with_the_adsorbate_on_the_mesh": {"highest_filled": -5.68, "lowest_empty": -3.68, "shares_of_those_on_the_adsorbate": [0.0, 0.0]}}}, "runs_below": "They are those on the slab with its adsorbate, and any that ran out of memory. The references' had like inputs, and are left out with their warnings. The first steps were stopped after six on purpose, which the DFT code can call a failure.", "run_times": ["search for poses with the learned potential PET-MAD-S 1.6.0 and D3 (53 atoms): 393 s on 16 vCPUs (AMD EPYC).", "r²SCAN+rVV10 first steps from several poses in the DFT code, 3 runs (53 atoms): 390 to 804 s each on 8 vCPUs (AMD EPYC).", "r²SCAN+rVV10 relaxation, 4 runs (53 atoms): 58 to 227 s each on 8 vCPUs (AMD EPYC, Intel Xeon).", "r²SCAN+rVV10 forces at displaced structures, for vibrations, in the DFT code (53 atoms): 4,118 s on 8 vCPUs (Intel Xeon).", "r²SCAN+rVV10 single point, 2 runs (53 atoms): 491 to 1,031 s each on 16 vCPUs (AMD EPYC, Intel Xeon).", "rev-vdW-DF2 and RPBE single points (53 atoms): 97 s on 8 vCPUs (AMD EPYC).", "run in the DFT code that needed more memory, 2 runs: 568 to 1,124 s each on 8 vCPUs (AMD EPYC).", "HSE06 single point (53 atoms): 1,627 s on 16 vCPUs (Intel Xeon).", "ωB97M-V single point (53 atoms): 3,352 s on 16 vCPUs (AMD EPYC)."]}